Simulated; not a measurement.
{"formula": "C12H7BrN2O2S", "space_group": "P-1", "property": "band gap under pressure", "method": {"name": "r²SCAN+rVV10, from cells of slightly less and more volume with the shape and atoms relaxed, at 0 K", "program": "dft", "known_error": "In our tests of r²SCAN on nine mostly stiff crystals without moments, the gap's dE/d ln V was on average 1.0 eV from the measured one and its dE/dP 7 meV per GPa, though a soft crystal's error per GPa can be many times that."}, "notes": ["Its molecules, chains or layers are only weakly bound to one another, so the modulus, and any slope per GPa, is rough.", "The remaining notes are on the crystal's structure and ground state.", "In a crystal of molecules, the gap in r²SCAN+rVV10 was typically 35 to 45% narrower than by G₀W₀ in our tests."], "caution": "Some of these results are doubtful; see the notes after them.", "values": {"gap_slope_with_pressure_meV_per_GPa": -70.4, "gap_slope_with_log_volume_eV": 0.9, "least_direct_gap_slope_with_log_volume_eV": 0.94, "hydrostatic_bulk_modulus_GPa": 12.8}, "structure": {"cell": {"a": 7.246, "b": 8.568, "c": 9.646, "alpha": 108.58, "beta": 93.43, "gamma": 96.13}, "sites": [["C", "2i", 0.0792, 0.3697, 0.0996], ["C", "2i", 0.1506, 0.833, 0.9729], ["C", "2i", 0.1541, 0.1017, 0.3419], ["C", "2i", 0.1655, 0.9469, 0.3592], ["C", "2i", 0.2193, 0.7409, 0.8484], ["C", "2i", 0.2259, 0.2492, 0.4529], ["C", "2i", 0.2477, 0.9466, 0.492], ["C", "2i", 0.2782, 0.8066, 0.5459], ["C", "2i", 0.3093, 0.2469, 0.5865], ["C", "2i", 0.3164, 0.0942, 0.6043], ["C", "2i", 0.3873, 0.0524, 0.7337], ["C", "2i", 0.395, 0.7841, 0.7873], ["H", "2i", 0.0863, 0.107, 0.2404], ["H", "2i", 0.1102, 0.8327, 0.2722], ["H", "2i", 0.2225, 0.9494, 0.0472], ["H", "2i", 0.2155, 0.3675, 0.4366], ["H", "2i", 0.3662, 0.3603, 0.6736], ["H", "2i", 0.455, 0.6738, 0.7265], ["H", "2i", 0.4966, 0.8605, 0.8779], ["O", "2i", 0.2408, 0.6579, 0.4846], ["O", "2i", 0.4525, 0.1428, 0.8548], ["N", "2i", 0.0184, 0.2298, 0.9973], ["N", "2i", 0.3628, 0.8788, 0.6892], ["S", "2i", 0.0621, 0.5663, 0.761], ["Br", "2i", 0.2999, 0.5047, 0.099]], "relaxed_in": "r²SCAN+rVV10", "starting_structure": "a measured one from the Crystallography Open Database"}, "ground_state": {"method": "r²SCAN+rVV10", "program": "dft", "energy_above_hull_meV_per_atom": 292, "band_gap_eV": 2.5, "magnetic_order": "none"}, "notes_on_the_results": {"notes": ["With 2% less and more volume (steps of 0.02 in ln V), and the shape and atoms relaxed, the pressure changes by +0.28 and −0.23 GPa, which is a bulk modulus of 12.8 GPa. Each 1% of volume changes a by 0.49%, b by 0.27% and c by 0.20%, and the angles too.", "The r²SCAN+rVV10 gap changes by −18 meV when squeezed and by +18 meV when stretched, so dE/d ln V is 0.90 eV and dE/dP is −70.4 meV per GPa.", "The least direct gap changes by −19 meV when squeezed and by +18 meV when stretched, so its dE/d ln V is 0.94 eV and its dE/dP is −73.4 meV per GPa.", "A slope of under 1 eV in the volume is within the method's error, so even its sign is unsure."]}, "run_times": {"this_property": ["r²SCAN+rVV10 relaxation in a fixed cell, 11 runs (50 atoms, 75 k-points): from 28 s (1 step) to 2.9 min (11 steps) on 16 vCPUs, summing to 16 min.", "r²SCAN+rVV10 single point with band energies, 3 runs (50 atoms, 24 k-points, bands at 58 k-points): 30 to 36 s each on 16 vCPUs (Intel Xeon), summing to 1.7 min.", "Together these used 4.8 vCPU-hours."]}}